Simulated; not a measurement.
{"formula": "CdBrCl", "space_group": "R3m", "property": "band gap", "method": {"name": "HSE06, without phonons or spin–orbit coupling, but for the values that name the coupling", "program": "dft"}, "notes": ["The change that spin–orbit coupling makes to the gap is from HSE06 made self-consistent with it.", "Coordinates of k are in the reciprocal axes of the conventional cell."], "structure": {"cell": {"a": 3.91, "c": 18.154}, "sites": [["Cd", "3a", 0, 0, 0], ["Br", "3a", 0, 0, 0.2456], ["Cl", "3a", 0, 0, 0.7441]], "relaxed_in": "r²SCAN+rVV10", "starting_structure": "a calculated one from the Alexandria database"}, "values": {"band_gap_eV": 4.2, "gap_type": "indirect", "valence_top_at": "zone-boundary point k = (0, 0, 1.5)", "conduction_bottom_at": "Γ", "least_direct_gap_eV": 4.25, "least_direct_gap_at": "Γ", "band_gap_with_spin_orbit_eV": 4.03, "least_direct_gap_with_spin_orbit_eV": 4.07}, "ground_state": {"method": "r²SCAN+rVV10", "program": "dft", "energy_above_hull_meV_per_atom": 6, "band_gap_eV": 3.53, "magnetic_order": "none"}, "notes_on_the_results": {"on_the_method": {"known_error": "In our tests on ten ionic halides to which it gave 4 to 6 eV, HSE06 was 1.1 to 2.6 eV narrower than the measured band gap."}}, "run_times": {"this_property": ["HSE06 single point with band energies (3 atoms, 64 k-points, bands at 3 k-points): 5 s on 16 vCPUs (AMD EPYC).", "r²SCAN+SOC single point with band energies (3 atoms, 108 k-points, with a search for the band edges over many further k-points): 16 s on 4 vCPUs (Intel Xeon).", "HSE06+SOC single point with band energies (3 atoms, 64 k-points, bands at 1 k-point): 15 s on 16 vCPUs (AMD EPYC).", "r²SCAN single point, 2 runs (3 atoms): 8 s (108 k-points) and 14 s (500 k-points) on 4 vCPUs (Intel Xeon).", "r²SCAN single point with band energies, 2 runs (3 atoms, 108 k-points): 5 s (bands at 6 k-points) and 14 s (bands at 99 k-points) on 4 vCPUs (Intel Xeon).", "Together these used 9.1 vCPU-minutes."]}}